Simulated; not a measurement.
{"film": "amorphous In–Ga oxide (In:Ga = 2:1)", "defect": "two H in an oxygen vacancy", "method": "Plane-wave PAW DFT in VASP 6.6.1, with the potentials In_d, Ga_d_GW, Zn, O and H, at 450 eV, in a periodic amorphous cell of about 72 metal atoms, made self-consistent at the one k-point (¼, ¼, ¼). Each run begins with a rough one in PBEsol, which in a charged cell gives a BRMIX warning, as it starts from neutral atoms. Every run is a single point at a structure that r²SCAN relaxed in our DFT code, in a cell that a learned potential had quenched. A defect's structure is a minimum from a search about one site. It needn't be the lowest there, nor its charge the stable one. The cell has one defect for about 100 O, and a uniform background cancels any charge. Its O are matched to the perfect film's by the least movement, which also names any vacant site, and a distance from the defect is from the nearest of that site and its H. r²SCAN and LAK are meta-GGAs, and HSE06 is a screened hybrid. A shift is a core electron's binding energy, as XPS sees it, less its element's mean in the perfect cell. An initial-state shift has no hole, and is that of the depth of r²SCAN's 1s level, for the metals too. A shift with the hole comes from the cost in total energy of taking an electron from one atom's O 1s, In 3d, Ga 2p or Zn 2p shell and out of the cell, while the valence electrons relax, without spin, and the atoms and the other core electrons are held. That cost less the 1s level's depth is set against its mean over eight O, or two atoms of that metal, drawn at random from the perfect cell, and the difference is added to the initial-state shift. A defect's cell is aligned with the perfect one on the levels of the half of the atoms that lie furthest from the defect. The atoms described are any hydroxyl's O, the nearest metal to any H on metal and, where electrons are trapped, the nearby metal or pair of metals whose spheres gain most s electrons in r²SCAN. Beside an H, those must also match the metals that hold the electrons in our DFT code. If that leaves no O or no metal, the most changed one is added, which is that within 4 Å whose 1s level the defect moves most, up or down. In, Ga and Zn count as bonded to O within 2.65, 2.35 and 2.5 Å, and to H within 2.45, 2.2 and 2.25, and H to O within 1.3.", "film's_making": "The film is modelled by 8 cubic, periodic and stoichiometric cells of 180 atoms, with no surface and no hydrogen of their own. A learned potential cooled each from a melt, at 10 K/ps from 1,900 to 700 K, at no pressure. r²SCAN relaxed the cells to zero pressure, though a cube keeps a shear stress of about 1 GPa, and aged them: it put a vacancy (neutral, and +2) or a proton at each O, or a hydride beside each metal atom, relaxed, undid that and relaxed again, and kept any form that was over 0.04 eV lower with no O–O or metal–metal bond. A wider search can still find lower ones. A sputtered or ALD film isn't made so, and its structure may differ.", "known_errors": "An initial-state shift can have the wrong sign beside a defect: in our first 450 or so defects, r²SCAN's hole added 0.4 to 1.0 eV at a hydroxyl, and took 0.3 to 1.0 eV from a metal with trapped electrons, 0.2 ± 0.1 from a hydride's metal and 0.1 ± 0.2 from an O beside a vacancy. Beside a charged defect that was alone, with no free carriers, the shifts would be roughly 0.2 eV higher for each positive charge and lower for each negative one, which can be 100% of them, and that isn't added. The few drawn atoms leave the zero of the shifts with a hole unsure by about 0.04 eV, or 8% of a shift of 0.5 eV. In five defects' cells, a cutoff of 600 eV or four k-points moved r²SCAN's shifts by at most 0.01 eV, or 2% of their mean size. Between gases, such shifts were within about 5% of those of PySCF with all electrons, though each metal had only two or three gases. No larger cell was tried, and no second code has repeated a film.", "lab_check": "Against hydroxyls' measured O 1s shifts in eight crystalline hydroxides and oxyhydroxides, r²SCAN's were 14% (0.16 eV) off on average, mostly too small, which passes our bar of 25%. LAK's and HSE06's were 12% off. In amorphous InGaZnO₄, ZnGa₂O₄ and ZnAl₂O₄, seven separations of O 1s from a metal's line, less the same in that metal's own oxide, were 92% (0.23 eV) off in r²SCAN, which misses that bar, though the sources themselves scatter by 0.1 to 0.3 eV. The shifts of metal–metal bonds in GaSe and InSe had the right sign and were 33% too small, but are too few for a test. No shift at a vacancy or a hydride was checked.", "series": "XPS shifts: pairs of H in oxygen vacancies in amorphous In–Ga oxide (In:Ga = 2:1)", "cell": {"name": "cell 7, site 164", "atoms_with_no_defect": "In48 Ga24 O108", "side_Å": 13.21, "film's_density_g/cm³": 6.44}, "charge": "0", "hydrogen_is": "two H on metals", "metals_about_the_vacant_site_in_the_perfect_film": "InGa2", "atoms_within_4_Å_of_the_defect_or_described_below,_by_their_numbers_in_this_cell,_xyz_in_Å": "the vacant site: -0.60 -0.63 -0.26; H 179: 0.00 0.00 0.00; H 180: -1.13 -1.54 -0.57; Ga 62: 0.36 0.95 -1.15; Ga 58: 0.28 -2.35 0.12; In 1: -2.07 -2.42 -1.95; In 28: -1.34 0.34 1.83; O 92: 0.31 -3.08 -1.75; O 83: -0.47 -1.90 1.81; O 132: -2.56 -3.56 -0.04; O 114: -1.41 2.11 0.37; O 153: 0.43 1.29 2.21; O 101: 2.00 -1.68 0.26; O 117: 1.59 -0.13 -2.16; O 98: 1.51 2.33 -0.59; O 128: -3.26 -0.23 0.89; O 148: -1.14 -1.33 -3.51; O 75: -0.71 1.65 -2.47; O 85: -4.03 -1.54 -2.01; In 29: -3.98 -2.23 0.89; Ga 64: 2.91 -1.00 -1.16; O 113: 0.50 -4.15 0.71; In 13: 0.58 3.14 1.27; In 19: -1.51 -4.15 1.73; In 26: 0.88 -2.12 -3.52; O 129: 3.13 0.82 1.96; O 104: -3.19 -4.10 -2.59; O 134: -3.57 1.28 -1.83; In 42: 3.03 -1.39 2.02; In 23: -2.19 2.86 -1.56; O 95: -3.06 -2.93 2.58", "atoms": [{"line": "O 1s of atom 132", "is": "the most changed O within 4 Å", "neighbours_(and_how_many_O_each_metal_has)": "In at 2.14 Å (6 O), In at 2.16 Å (5 O), In at 2.17 Å (6 O), In at 2.27 Å (5 O)", "from_the_defect_Å": 2.53, "in_the_perfect_film": "In at 2.17 Å (5 O), In at 2.18 Å (6 O), In at 2.18 Å (5 O), In at 2.29 Å (6 O)", "moved_from_there_Å": 0.24, "initial-state_shift_in_r²SCAN_eV": 0.08, "of_which_the_change_from_the_perfect_film_eV": -0.3, "shift_with_the_hole_eV": {"r²SCAN": -0.02, "LAK": -0.03, "HSE06": -0.02}}, {"line": "Ga 2p of atom 62", "is": "the nearest metal to an H on metal", "neighbours": "O at 1.84, 1.88 and 1.92 Å; H at 1.53 Å; nearest metal In at 3.15 Å", "from_the_defect_Å": 1.53, "in_the_perfect_film": "O at 1.86, 1.86, 1.92, 1.97 and 2.35 Å; nearest metal In at 3.15 Å", "moved_from_there_Å": 0.24, "initial-state_shift_in_r²SCAN_eV": 0.1, "of_which_the_change_from_the_perfect_film_eV": -0.08, "shift_with_the_hole_eV": {"r²SCAN": -0.06, "LAK": -0.06, "HSE06": -0.09}}, {"line": "Ga 2p of atom 58", "is": "the nearest metal to an H on metal", "neighbours": "O at 1.86, 1.91, 1.91 and 2.00 Å; H at 1.77 Å; nearest metal In at 3.01 Å", "from_the_defect_Å": 1.77, "in_the_perfect_film": "O at 1.84, 1.90, 1.94, 1.96 and 2.00 Å; nearest metal In at 3.00 Å", "moved_from_there_Å": 0.14, "initial-state_shift_in_r²SCAN_eV": 0.22, "of_which_the_change_from_the_perfect_film_eV": 0.23, "shift_with_the_hole_eV": {"r²SCAN": 0.0, "LAK": 0.0, "HSE06": 0.01}}], "other_atoms_within_4_Å": {"columns": "the atom (and its neighbours), its distance from the defect in Å, its initial-state shift in r²SCAN, and the change in that from the perfect film, in eV", "rows": ["In 1 (5 O and 1 H, was 5 O) 1.88 0.32 -0.12", "In 28 (6 O and 1 H, was 7 O) 2.29 0.18 0.14", "O 92 (In3Ga) 2.41 0.33 -0.26", "O 83 (In3Ga) 2.44 0.10 0.16", "O 114 (In4, was In4Ga) 2.57 -0.55 -0.12", "O 153 (In3) 2.59 -0.56 0.02", "O 101 (InGa2) 2.62 0.61 0.07", "O 117 (InGa3) 2.68 0.75 0.02", "O 98 (In3Ga) 2.84 0.48 0.09", "O 128 (In3Ga) 2.90 0.62 0.01", "O 148 (In3) 2.95 0.16 -0.05", "O 75 (In2Ga) 3.05 0.09 0.08", "O 85 (In3) 3.24 0.09 -0.10", "In 29 (5 O) 3.27 0.13 -0.03", "Ga 64 (4 O) 3.29 0.34 -0.04", "O 113 (In3Ga) 3.33 0.11 0.13", "In 13 (6 O) 3.43 0.28 0.03", "In 19 (6 O) 3.50 0.47 0.12", "In 26 (6 O) 3.62 0.50 -0.09", "O 129 (In3Ga) 3.78 -0.34 0.04", "O 104 (In4) 3.85 0.01 0.00", "O 134 (In2Ga) 3.86 -0.23 -0.02", "In 42 (5 O) 3.90 0.29 0.08", "In 23 (6 O) 3.92 -0.14 -0.02", "O 95 (In2Ga) 3.95 0.01 0.02"]}, "initial-state_shifts_in_r²SCAN_of_the_cell's_107_O": {"mean_change_from_the_perfect_film_of_the_17_within_4_Å_eV": -0.01, "greatest_eV": {"here": 0.85, "at_the_same_sites_in_the_perfect_film": 0.89}, "number_over_+0.8_eV": {"here": 3, "at_the_same_sites_in_the_perfect_film": 3}}, "mean_seconds_for_one_hole_on_16_vCPUs,_with_the_last_two_starting_from_r²SCAN's_orbitals": {"the start in PBEsol": 274, "r²SCAN": 440, "LAK": 698, "HSE06": 2648}, "run_times": ["r²SCAN ground state, with core levels and field gradients, in VASP, 2 runs (180 to 181 atoms): 458 to 745 s each on 16 vCPUs (AMD EPYC).", "single points with a core hole in r²SCAN, then LAK, then HSE06, in VASP, 3 runs (181 atoms): 2,431 to 4,994 s each on 16 vCPUs (AMD EPYC).", "LAK ground state, with core levels and field gradients, in VASP (181 atoms): 903 s on 16 vCPUs (AMD EPYC).", "HSE06 ground state, with core levels and field gradients, in VASP (181 atoms): 3,138 s on 16 vCPUs (AMD EPYC)."]}